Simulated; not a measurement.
{"formula": "Zr", "space_group": "Ibam", "property": "orbital make-up of the electronic states", "method": {"name": "r²SCAN, with Löwdin's projections of the states", "program": "our DFT code", "known_error": "In our tests on 61 crystals, our DFT code and VASP agreed within 0.05 eV on a centre and 1 point on a share nine times in ten, but another choice of orbitals often changes a share by 10 to 60% of itself, and typically moves a centre by 0.1 eV, or by 0.3 for an early metal's d and 0.7 for a metal's p."}, "notes": ["Our DFT code projects the states on free atoms' orbitals, made orthogonal by Löwdin's method, and our own script averages over energy, so counts and shares are approximate.", "A shell's centre is the mean energy of the middle 80% of its filled states, over all its element's atoms, and its marks are the means around their 10% and 90% points. Its count includes its share of the bonds, so a formally empty shell has one too.", "Energies are from the Fermi level, and states are counted down to −17 eV. A shell may have gaps between its marks, so its centre is a mean and needn't be a level. Weight in a distant band can pull a mark far out, and the centre too.", "Densities of states are of both spins, and are converged to about 5%, except beside narrow peaks and in dips. Those at the Fermi level are averaged over about 0.1 eV, so beside a steep edge they take in its tail.", "The rest of the states lies in shells that aren't named, such as most elements' outer s, or in no orbital, as between the atoms. Most metals' empty p shells aren't projected on, so their neighbours' counts and shares take in part of that weight."], "caution": "The crystal's structure or ground state is in some doubt; see the notes after the results.", "values": {"filled_shells": {"Zr 4d": {"electrons_per_atom": 3.1, "centre_eV": -1.44, "lower_mark_eV": -2.6, "upper_mark_eV": -0.4}}, "states_at_the_fermi_level_per_eV_per_atom": 1.05, "mean_states_per_eV_per_atom_in_ranges_from_the_fermi_level": {"−1.5 to 0 eV": 1.24, "−0.3 to 0 eV": 1.0, "0 to 0.3 eV": 0.99, "0 to 1.5 eV": 1.13}, "shares_at_the_fermi_level_percent": {"Zr 4d": 88, "the rest": 12}, "states_at_the_fermi_level_per_eV_per_atom_of_its_element": {"Zr 4d": 0.92}}, "structure": {"cell": {"a": 5.459, "b": 8.304, "c": 6.211}, "sites": [["Zr", "4a", 0, 0, 0.25], ["Zr", "8j", 0.0813, 0.3226, 0]], "relaxed_in": "r²SCAN", "starting_structure": "a calculated one from the Materials Project"}, "ground_state": {"method": "r²SCAN", "program": "our DFT code", "energy_above_hull_meV_per_atom": 20, "magnetic_order": "none"}, "notes_on_the_results": {"notes": ["Within 1.5 eV of the Fermi level the density of states, per eV and atom and averaged over about 0.1 eV, is highest (1.53) at +1.45 eV. Within 1.5 eV of the Fermi level it is lowest (0.91) at +0.60 eV.", "The remaining notes are on the crystal's structure and ground state.", "Started from a learned potential's guess instead, DFT relaxes the crystal into another form, with space group P6/mmm and 23.13 Å³ per atom, which is 20 meV per atom lower, and which the energy above the hull doesn't count.", "Another structure of this formula, a measured one (COD 9008523) in space group P6_3/mmc, lies 7 meV per atom below the crystal."]}, "run_times": {"this_property": ["Our DFT code, r²SCAN single point with density of states (6 atoms, 9×9×9 k-mesh, 16×16×16 k-mesh for the density of states): 20 s on 16 vCPUs (AMD EPYC)."]}}